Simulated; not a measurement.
{"formula": "Mn2VSbO6", "space_group": "P2_1/c", "property": "altermagnetism and spin splitting", "method": {"name": "r²SCAN+U (U = 1.7 eV on Mn and 1 eV on V)", "program": "dft", "known_error": "Its classing of a given order agreed with a second analysis for all 137 antiferromagnets in our tests, so it is as sure as the calculated order and structure."}, "notes": ["The values leave out spin–orbit coupling.", "The remaining notes are on the crystal's structure and ground state.", "In our tests on oxides, the gap in r²SCAN with a U missed measured ones by 0.5 eV on average, and was about as often too wide as too narrow.", "r²SCAN+U can choose the wrong magnetic order, or give one to a crystal that really has none."], "structure": {"cell": {"a": 5.229, "b": 5.378, "c": 9.242, "beta": 123.56}, "sites": [["Mn", "4e", 0.2329, 0.0487, 0.7454], ["V", "2a", 0, 0, 0], ["Sb", "2d", 0.5, 0, 0.5], ["O", "4e", 0.1294, 0.1904, 0.4414], ["O", "4e", 0.2427, 0.6953, 0.4305], ["O", "4e", 0.3783, 0.0601, 0.2566]], "relaxed_in": "r²SCAN+U (U = 1.7 eV on Mn and 1 eV on V)", "starting_structure": "a calculated one from the Open Quantum Materials Database"}, "values": {"is_altermagnet": false, "largest_spin_moment_within_a_sphere_μB": 4.2, "best_other_order_less_best_altermagnet_meV_per_magnetic_atom": -3.4}, "ground_state": {"method": "r²SCAN+U", "program": "dft", "energy_above_hull_meV_per_atom": 35, "magnetic_order": "antiferromagnetic"}, "notes_on_the_results": {"notes": ["In the calculated order, spins are opposed in all of the Mn–V pairs at 3.08 Å and in all at 3.20 Å. The real crystal's pattern can be another.", "It isn't an altermagnet, since a translation takes one spin's atoms to the other's, which makes the two spins' bands the same at every k-point. Of the orders that were searched, the best altermagnet lies 3.4 meV per Mn or V atom higher. That compares the best order of each sort on the structure and k-points of the search's rougher runs, and so leaves out what each gains by relaxing."]}}